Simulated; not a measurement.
{"material": "TiIr₃ on ZnO(000-1)", "family": "contacts to zinc oxide and gallium oxide", "design": {"semiconductor": "ZnO", "face": "(000-1)", "contact": "TiIr3"}, "name": "TiIr₃ on ZnO(000-1)", "semiconductor": "ZnO", "semiconductor_face": "(000-1)", "contact": "TiIr3", "contact_structure": "relaxed from COD 1523588", "contact_space_group": "Pm-3m", "spin": "none, so any magnetic order is left out", "terminating_element": null, "segregated_element": null, "method": "Periodic cells of alternating semiconductor and contact, each with two interfaces and its own orientation of the contact, which takes the strain. The learned potential PET-MAD chose each cell's endings and arrangement. Our DFT code then relaxed all but the semiconductor's middle in r²SCAN (PAW, 480 eV). A barrier joins r²SCAN's Fermi level to the bulk's HSE06 band edges through the electrostatic potential in that middle, with spin–orbit coupling in the valence edge. It is the named face's, and the interface energy is the mean of that face's and the opposite one's. The interface energy is against the bulk semiconductor and the strained contact, whose strain energy is the learned potential's, at the chemical potentials given, which are in the middle of any range that is left free, and against the pure element for any added atoms. That with no reservoir has each cell at the potentials that favour it least, of those that the two crystals allow. A relaxation has settled once its forces are under 0.12 eV/Å and the next step promises under 0.03 eV, or once they are under 0.35 eV/Å and two steps have gained under 0.03 eV.", "check_against_measurements": {"summary": "This method failed its comparison with measurements on such contacts. Against published electron barriers of 28 contacts on ZnO and β-Ga₂O₃, it was 0.57 eV off (root mean square), and 0.28 eV too low on average. The difference between two contacts was 0.75 eV off, which is worse than the 0.25 eV of predicting none, as it makes barriers vary with the metal far more than measured ones do. Compounds and interface energies are unchecked. That comparison came before the search was made to favour stoichiometric faces, and a rerun of most of its cases was still worse than predicting none. The calculated gaps of ZnO and β-Ga₂O₃ are only 2.50 and 4.19 eV, against a measured 3.35 (as quoted in Allen's thesis, University of Canterbury, 2008) and 4.88 (as quoted by Mock et al., Physical Review B 96, 245205, 2017), so hole barriers are probably too low. So these values are this method's, and aren't known to be a real contact's.", "properties": {}}, "notes": ["on this polar face the barrier is rough, as the potential's slope in the semiconductor's middle is followed in a straight line to the face", "every interface is clean and at 0 K; the search lets the outer 3 to 4 Å of each crystal mix, which for a reactive metal can take up most or all of the contact, as that may be only 11 Å thick", "the search is short and can miss the lowest arrangement, and the barriers have no image lowering or band bending", "the k-mesh is shifted to leave out the zone's centre, so states at a band's very edge aren't sampled; a negative barrier means that the Fermi level lies in the band, and its size is rough", "VASP supplied the band edges' small steps from the k-mesh to the true extrema, and the spin–orbit shift", "in choosing the cells, any more or less O than a stoichiometric face has was priced at whichever end of the semiconductor's range of chemical potentials favours it least", "the search could add or remove outer atoms, so the element that meets the contact needn't be the one that usually ends this face"], "caution": "Some of these results are doubtful; see the notes after them.", "electron_barrier_eV": 0.56, "hole_barrier_eV": 1.94, "hse06_band_gap_eV": 2.5, "interface_energy_J_per_m2": 0.24, "interface_energy_with_no_reservoir_J_per_m2": 2.15, "values_are": "means over the cells", "cells_without_a_result": 0, "barrier_standard_error_eV": 0.53, "barrier_standard_error_is": "from these cells' scatter", "chemical_potentials_against_the_elements_eV": {"Zn": -1.64, "O": -1.64, "Ti": -1.57, "Ir": -0.52}, "cells": [{"contact_face": "(111)", "contact_strains_percent": [3.0, 3.0], "area_angstrom2": 27.3, "formula": "Ir12O27Ti8Zn26", "electron_barrier_eV": 1.09, "hole_barrier_eV": 1.41, "interface_energy_J_per_m2": -0.3, "rough_electron_barrier_at_the_opposite_face_eV": -0.8, "k_mesh": [6, 6, 1], "largest_force_eV_per_angstrom": 0.116, "relaxation_settled": true, "thickest_mixed_layer_angstrom": 0.4, "contact_atoms": 20, "contact_atoms_over_3.6_angstrom_from_the_semiconductors": 8, "structure_from_the_learned_potential": {"lattice_angstrom": [[4.858, 2.805, 0.0], [-4.858, 2.805, 0.0], [0.35, -2.365, 34.198]], "species": ["Ti", "Ir", "Ir", "Ir", "Zn", "Ti", "Zn", "Ti", "O", "O", "O", "Zn", "O", "Zn", "Zn", "O", "O", "Zn", "Zn", "Zn", "O", "O", "O", "Zn", "Zn", "Zn", "O", "O", "O", "Zn", "Zn", "Zn", "O", "O", "O", "Zn", "Zn", "Zn", "O", "O", "O", "Zn", "Zn", "Zn", "O", "O", "O", "Zn", "Zn", "Zn", "O", "O", "O", "Zn", "Zn", "O", "O", "Ti", "Ti", "Zn", "O", "Ir", "Ir", "Ir", "Ti", "Ti", "Ir", "Ir", "Ir", "Ti", "Ir", "Ir", "Ir"], "cartesian_positions_angstrom": [[-2.291, 1.68, -13.524], [2.533, 1.722, -13.272], [0.118, 0.243, -13.262], [0.167, 3.088, -13.257], [-3.044, 2.916, -11.276], [-0.704, 4.482, -11.275], [-0.842, 1.65, -11.249], [1.584, 2.811, -10.915], [3.263, 2.874, -10.033], [0.682, 4.185, -9.993], [0.886, 1.411, -9.968], [1.57, 0.96, -8.103], [-1.625, 2.806, -7.656], [3.255, 3.697, -8.111], [0.033, 3.772, -8.074], [1.631, 2.819, -7.47], [4.857, 2.812, -7.451], [-1.622, 2.807, -5.575], [-0.0, 0.005, -5.468], [1.622, 2.81, -5.484], [1.638, 0.932, -4.927], [-1.62, 0.96, -4.924], [-0.017, 3.732, -4.93], [1.619, 0.935, -2.929], [-1.619, 0.935, -2.929], [0.0, 3.74, -2.929], [-1.619, 2.805, -2.296], [0.0, 0.0, -2.296], [1.619, 2.805, -2.296], [-1.619, 2.805, -0.316], [0.0, 0.0, -0.316], [1.619, 2.805, -0.316], [1.619, 0.935, 0.316], [-1.619, 0.935, 0.316], [0.0, 3.74, 0.316], [1.619, 0.935, 2.296], [-1.619, 0.935, 2.296], [0.0, 3.74, 2.296], [-1.619, 2.805, 2.929], [0.0, 0.0, 2.929], [1.619, 2.805, 2.929], [-1.631, 2.796, 4.913], [-0.002, 0.007, 4.912], [1.629, 2.794, 4.903], [1.617, 0.931, 5.547], [-1.62, 0.932, 5.547], [-0.001, 3.736, 5.501], [0.08, 3.687, 7.453], [1.614, 0.999, 7.534], [3.173, 3.698, 7.535], [-1.614, 2.8, 8.1], [0.001, 5.595, 8.108], [1.61, 2.802, 8.204], [-1.356, 3.089, 9.944], [-0.126, 5.245, 9.958], [-0.858, 1.357, 11.009], [-3.228, 2.865, 11.035], [2.354, 4.21, 12.123], [0.772, 1.502, 12.1], [-0.579, 4.051, 12.114], [2.534, 2.295, 12.301], [-1.874, 2.129, 14.268], [0.487, 0.618, 14.257], [0.469, 3.506, 14.296], [2.801, 2.143, 14.35], [-0.26, 2.07, 16.45], [-0.363, 4.865, 16.502], [2.089, 3.518, 16.475], [-2.774, 3.494, 16.489], [-3.616, 2.094, 18.681], [1.273, 2.1, 18.684], [-1.163, 3.482, 18.683], [-1.144, 0.72, 18.679]]}, "structure_relaxed_in_r2scan": {"lattice_angstrom": [[4.858, 2.805, 0.0], [-4.858, 2.805, 0.0], [0.345, -2.4, 34.219]], "species": ["Ti", "Ir", "Ir", "Ir", "Zn", "Ti", "Zn", "Ti", "O", "O", "O", "Zn", "O", "Zn", "Zn", "O", "O", "Zn", "Zn", "Zn", "O", "O", "O", "Zn", "Zn", "Zn", "O", "O", "O", "Zn", "Zn", "Zn", "O", "O", "O", "Zn", "Zn", "Zn", "O", "O", "O", "Zn", "Zn", "Zn", "O", "O", "O", "Zn", "Zn", "Zn", "O", "O", "O", "Zn", "Zn", "O", "O", "Ti", "Ti", "Zn", "O", "Ir", "Ir", "Ir", "Ti", "Ti", "Ir", "Ir", "Ir", "Ti", "Ir", "Ir", "Ir"], "cartesian_positions_angstrom": [[-2.298, 1.698, -13.549], [2.553, 1.746, -13.292], [0.139, 0.282, -13.3], [0.166, 3.098, -13.268], [-3.036, 2.937, -11.318], [-0.698, 4.485, -11.335], [-0.842, 1.642, -11.282], [1.588, 2.824, -10.89], [3.278, 2.898, -10.042], [0.613, 4.133, -9.97], [0.928, 1.392, -9.981], [1.561, 0.949, -8.111], [-1.634, 2.792, -7.653], [3.254, 3.68, -8.134], [0.025, 3.767, -8.077], [1.626, 2.809, -7.464], [4.852, 2.807, -7.436], [-1.625, 2.802, -5.593], [-0.003, 0.002, -5.467], [1.621, 2.806, -5.491], [1.64, 0.926, -4.916], [-1.624, 0.96, -4.912], [-0.022, 3.724, -4.92], [1.619, 0.935, -2.929], [-1.619, 0.935, -2.929], [0.0, 3.74, -2.929], [-1.619, 2.805, -2.296], [0.0, 0.0, -2.296], [1.619, 2.805, -2.296], [-1.619, 2.805, -0.316], [0.0, 0.0, -0.316], [1.619, 2.805, -0.316], [1.619, 0.935, 0.316], [-1.619, 0.935, 0.316], [0.0, 3.74, 0.316], [1.619, 0.935, 2.296], [-1.619, 0.935, 2.296], [0.0, 3.74, 2.296], [-1.619, 2.805, 2.929], [0.0, 0.0, 2.929], [1.619, 2.805, 2.929], [-1.628, 2.797, 4.916], [-0.0, 0.009, 4.916], [1.63, 2.798, 4.913], [1.62, 0.931, 5.539], [-1.617, 0.934, 5.541], [-0.002, 3.739, 5.497], [0.065, 3.701, 7.462], [1.618, 0.998, 7.537], [3.183, 3.706, 7.541], [-1.616, 2.801, 8.108], [0.006, 5.606, 8.108], [1.611, 2.807, 8.158], [-1.361, 3.101, 9.967], [-0.116, 5.243, 9.971], [-0.867, 1.361, 11.019], [-3.225, 2.883, 11.044], [2.351, 4.23, 12.148], [0.751, 1.509, 12.135], [-0.591, 4.087, 12.106], [2.518, 2.304, 12.293], [-1.876, 2.115, 14.285], [0.482, 0.606, 14.262], [0.459, 3.496, 14.275], [2.829, 2.107, 14.354], [-0.269, 2.079, 16.448], [-0.36, 4.876, 16.508], [2.097, 3.484, 16.469], [-2.79, 3.49, 16.488], [-3.581, 2.087, 18.678], [1.259, 2.093, 18.673], [-1.144, 3.489, 18.675], [-1.142, 0.707, 18.663]]}}, {"contact_face": "(100)", "contact_strains_percent": [3.0, -0.9], "area_angstrom2": 45.4, "formula": "Ir26O44Ti14Zn44", "electron_barrier_eV": 0.03, "hole_barrier_eV": 2.47, "interface_energy_J_per_m2": 0.79, "rough_electron_barrier_at_the_opposite_face_eV": -0.41, "k_mesh": [6, 4, 1], "largest_force_eV_per_angstrom": 0.037, "relaxation_settled": true, "thickest_mixed_layer_angstrom": 3.0, "contact_atoms": 40, "contact_atoms_over_3.6_angstrom_from_the_semiconductors": 17, "structure_from_the_learned_potential": {"lattice_angstrom": [[4.858, 2.805, 0.0], [-6.478, 5.61, 0.0], [2.415, 0.287, 35.848]], "species": ["Ir", "Ir", "Ir", "Ir", "Ir", "Ir", "Ti", "Zn", "Zn", "Ti", "Zn", "Ti", "O", "O", "O", "O", "Zn", "Zn", "Zn", "Zn", "O", "O", "Zn", "O", "O", "O", "Zn", "Zn", "Zn", "Zn", "Zn", "Zn", "O", "O", "O", "O", "O", "Zn", "Zn", "Zn", "Zn", "Zn", "O", "O", "O", "O", "O", "Zn", "Zn", "Zn", "Zn", "Zn", "O", "O", "O", "O", "O", "Zn", "Zn", "Zn", "Zn", "Zn", "O", "O", "O", "O", "O", "Zn", "Zn", "Zn", "Zn", "Zn", "O", "O", "O", "O", "O", "Zn", "Zn", "Zn", "Zn", "Zn", "O", "O", "O", "O", "O", "Zn", "O", "O", "Zn", "Ti", "Zn", "O", "O", "O", "Ti", "Zn", "Ir", "Ti", "Ti", "Ir", "Ti", "Zn", "Ir", "Ir", "Ir", "Ir", "Ir", "Ir", "Ti", "Ti", "Ti", "Ir", "Ir", "Ir", "Ir", "Ir", "Ir", "Ir", "Ir", "Ir", "Ti", "Ti", "Ti", "Ir", "Ir", "Ir"], "cartesian_positions_angstrom": [[1.927, 3.036, -13.469], [-0.823, 7.693, -13.427], [-3.211, 6.298, -13.431], [0.582, 5.342, -13.402], [-0.578, 1.624, -13.347], [-1.83, 3.92, -13.348], [-3.689, 4.346, -11.808], [1.351, 1.22, -11.766], [-1.287, 5.794, -11.702], [3.724, 2.55, -11.63], [1.174, 4.033, -11.306], [-1.382, 2.736, -10.986], [-1.962, 6.909, -10.173], [3.122, 3.82, -10.199], [-2.988, 3.55, -10.21], [-0.108, 3.536, -9.991], [1.05, -0.151, -9.87], [-1.672, 6.512, -8.178], [-3.239, 3.728, -8.209], [3.231, 3.76, -8.171], [-0.017, 0.01, -7.543], [1.638, 2.854, -7.479], [-0.015, 3.742, -8.05], [-0.019, 5.64, -7.583], [-3.203, 5.561, -7.482], [-1.648, 2.798, -7.516], [-4.775, 6.615, -7.924], [-3.218, 5.587, -5.477], [-1.63, 2.805, -5.524], [-0.004, 5.624, -5.558], [-0.008, -0.003, -5.52], [1.621, 2.832, -5.464], [1.624, 0.936, -4.948], [-3.25, 3.724, -4.918], [-1.612, 6.552, -4.927], [3.252, 3.747, -4.916], [-0.015, 3.759, -4.936], [1.619, 0.935, -2.929], [-3.239, 3.74, -2.929], [-1.619, 6.545, -2.929], [3.239, 3.74, -2.929], [0.0, 3.74, -2.929], [-3.239, 5.61, -2.296], [-1.619, 2.805, -2.296], [0.0, 5.61, -2.296], [0.0, 0.0, -2.296], [1.619, 2.805, -2.296], [-3.239, 5.61, -0.316], [-1.619, 2.805, -0.316], [0.0, 5.61, -0.316], [0.0, 0.0, -0.316], [1.619, 2.805, -0.316], [1.619, 0.935, 0.316], [-3.239, 3.74, 0.316], [-1.619, 6.545, 0.316], [3.239, 3.74, 0.316], [0.0, 3.74, 0.316], [1.619, 0.935, 2.296], [-3.239, 3.74, 2.296], [-1.619, 6.545, 2.296], [3.239, 3.74, 2.296], [0.0, 3.74, 2.296], [-3.239, 5.61, 2.929], [-1.619, 2.805, 2.929], [0.0, 5.61, 2.929], [0.0, 0.0, 2.929], [1.619, 2.805, 2.929], [-3.243, 5.621, 4.923], [-1.711, 2.8, 4.861], [-0.008, 5.656, 4.899], [0.049, -0.009, 4.893], [1.65, 2.741, 4.895], [1.622, 0.911, 5.665], [-3.25, 3.763, 5.64], [-1.631, 6.556, 5.605], [3.27, 3.741, 5.483], [-0.023, 3.719, 5.312], [-0.103, 3.657, 7.19], [3.355, 3.655, 7.405], [-1.622, 6.51, 7.586], [-4.894, 6.572, 7.691], [-3.366, 3.798, 7.628], [-0.05, 5.419, 8.022], [1.627, 2.929, 7.898], [-1.574, 2.764, 8.196], [-1.669, 8.377, 8.362], [-3.246, 5.655, 8.357], [1.186, 4.191, 9.357], [1.472, 6.109, 9.956], [0.358, 2.633, 10.232], [-3.0, 5.749, 10.34], [-1.44, 2.93, 10.107], [-2.16, 8.227, 10.323], [-1.226, 4.693, 10.882], [-5.064, 5.429, 10.904], [2.91, 4.07, 10.816], [-0.06, 6.307, 10.964], [1.785, 1.924, 11.222], [-2.717, 7.055, 12.706], [-1.459, 4.713, 12.946], [2.539, 3.923, 12.904], [1.032, 6.09, 13.036], [-5.101, 5.553, 12.98], [0.08, 2.404, 13.132], [-0.885, 6.555, 14.764], [4.306, 3.292, 14.742], [1.955, 1.926, 14.768], [-3.228, 5.21, 14.788], [0.545, 4.241, 14.807], [-1.867, 2.838, 14.802], [-5.128, 5.646, 16.724], [-1.328, 4.73, 16.752], [2.418, 3.762, 16.727], [-2.695, 7.059, 16.714], [1.081, 6.126, 16.679], [0.016, 2.345, 16.683], [-3.234, 5.176, 18.617], [0.549, 4.252, 18.612], [4.326, 3.312, 18.622], [1.892, 1.904, 18.623], [-0.802, 6.584, 18.629], [-1.882, 2.843, 18.602], [-5.129, 5.683, 20.508], [-1.34, 4.688, 20.524], [2.435, 3.769, 20.457], [-2.711, 7.052, 20.571], [1.098, 6.105, 20.569], [0.013, 2.399, 20.56]]}, "structure_relaxed_in_r2scan": {"lattice_angstrom": [[4.858, 2.805, 0.0], [-6.478, 5.61, 0.0], [2.393, 0.282, 35.86]], "species": ["Ir", "Ir", "Ir", "Ir", "Ir", "Ir", "Ti", "Zn", "Zn", "Ti", "Zn", "Ti", "O", "O", "O", "O", "Zn", "Zn", "Zn", "Zn", "O", "O", "Zn", "O", "O", "O", "Zn", "Zn", "Zn", "Zn", "Zn", "Zn", "O", "O", "O", "O", "O", "Zn", "Zn", "Zn", "Zn", "Zn", "O", "O", "O", "O", "O", "Zn", "Zn", "Zn", "Zn", "Zn", "O", "O", "O", "O", "O", "Zn", "Zn", "Zn", "Zn", "Zn", "O", "O", "O", "O", "O", "Zn", "Zn", "Zn", "Zn", "Zn", "O", "O", "O", "O", "O", "Zn", "Zn", "Zn", "Zn", "Zn", "O", "O", "O", "O", "O", "Zn", "O", "O", "Zn", "Ti", "Zn", "O", "O", "O", "Ti", "Zn", "Ir", "Ti", "Ti", "Ir", "Ti", "Zn", "Ir", "Ir", "Ir", "Ir", "Ir", "Ir", "Ti", "Ti", "Ti", "Ir", "Ir", "Ir", "Ir", "Ir", "Ir", "Ir", "Ir", "Ir", "Ti", "Ti", "Ti", "Ir", "Ir", "Ir"], "cartesian_positions_angstrom": [[1.976, 3.05, -13.52], [-0.782, 7.708, -13.447], [-3.163, 6.303, -13.459], [0.619, 5.346, -13.459], [-0.568, 1.626, -13.385], [-1.799, 3.92, -13.379], [-3.65, 4.348, -11.835], [1.38, 1.238, -11.854], [-1.243, 5.785, -11.735], [3.751, 2.522, -11.626], [1.079, 3.967, -11.398], [-1.42, 2.707, -10.963], [-1.872, 6.912, -10.156], [3.094, 3.803, -10.208], [-2.985, 3.613, -10.201], [-0.128, 3.494, -9.99], [1.096, -0.126, -9.965], [-1.694, 6.518, -8.197], [-3.245, 3.731, -8.222], [3.225, 3.746, -8.194], [-0.035, 0.005, -7.523], [1.631, 2.844, -7.47], [-0.018, 3.738, -8.058], [-0.03, 5.64, -7.588], [-3.225, 5.562, -7.479], [-1.657, 2.789, -7.517], [-4.81, 6.605, -7.976], [-3.226, 5.589, -5.492], [-1.635, 2.802, -5.537], [-0.01, 5.626, -5.576], [-0.014, -0.004, -5.529], [1.619, 2.827, -5.477], [1.618, 0.934, -4.926], [-3.254, 3.722, -4.908], [-1.616, 6.547, -4.913], [3.246, 3.747, -4.899], [-0.019, 3.758, -4.927], [1.619, 0.935, -2.929], [-3.239, 3.74, -2.929], [-1.619, 6.545, -2.929], [3.239, 3.74, -2.929], [0.0, 3.74, -2.929], [-3.239, 5.61, -2.296], [-1.619, 2.805, -2.296], [0.0, 5.61, -2.296], [0.0, 0.0, -2.296], [1.619, 2.805, -2.296], [-3.239, 5.61, -0.316], [-1.619, 2.805, -0.316], [0.0, 5.61, -0.316], [0.0, 0.0, -0.316], [1.619, 2.805, -0.316], [1.619, 0.935, 0.316], [-3.239, 3.74, 0.316], [-1.619, 6.545, 0.316], [3.239, 3.74, 0.316], [0.0, 3.74, 0.316], [1.619, 0.935, 2.296], [-3.239, 3.74, 2.296], [-1.619, 6.545, 2.296], [3.239, 3.74, 2.296], [0.0, 3.74, 2.296], [-3.239, 5.61, 2.929], [-1.619, 2.805, 2.929], [0.0, 5.61, 2.929], [0.0, 0.0, 2.929], [1.619, 2.805, 2.929], [-3.251, 5.617, 4.934], [-1.715, 2.802, 4.866], [-0.009, 5.652, 4.92], [0.043, -0.004, 4.9], [1.647, 2.744, 4.908], [1.616, 0.912, 5.664], [-3.25, 3.762, 5.638], [-1.641, 6.56, 5.583], [3.264, 3.743, 5.482], [-0.026, 3.714, 5.309], [-0.135, 3.636, 7.198], [3.341, 3.671, 7.418], [-1.637, 6.509, 7.579], [-4.902, 6.567, 7.713], [-3.364, 3.777, 7.658], [-0.071, 5.414, 7.967], [1.612, 2.926, 7.895], [-1.586, 2.752, 8.212], [-1.678, 8.373, 8.341], [-3.256, 5.656, 8.353], [1.177, 4.168, 9.369], [1.453, 6.09, 9.898], [0.342, 2.634, 10.255], [-3.002, 5.78, 10.354], [-1.464, 2.934, 10.166], [-2.175, 8.229, 10.333], [-1.221, 4.723, 10.852], [-5.079, 5.437, 10.871], [2.893, 4.052, 10.812], [-0.049, 6.324, 10.95], [1.791, 1.908, 11.226], [-2.702, 7.05, 12.709], [-1.441, 4.754, 12.937], [2.533, 3.911, 12.909], [1.056, 6.1, 13.004], [-5.107, 5.556, 13.004], [0.085, 2.408, 13.131], [-0.852, 6.569, 14.755], [4.315, 3.298, 14.727], [1.962, 1.925, 14.771], [-3.228, 5.207, 14.767], [0.562, 4.25, 14.777], [-1.847, 2.856, 14.795], [-5.108, 5.647, 16.719], [-1.324, 4.727, 16.731], [2.446, 3.776, 16.722], [-2.668, 7.053, 16.704], [1.093, 6.127, 16.683], [0.041, 2.364, 16.653], [-3.214, 5.178, 18.593], [0.568, 4.25, 18.586], [4.347, 3.317, 18.596], [1.912, 1.91, 18.593], [-0.791, 6.586, 18.602], [-1.866, 2.842, 18.585], [-5.103, 5.674, 20.509], [-1.313, 4.683, 20.526], [2.436, 3.773, 20.429], [-2.695, 7.058, 20.551], [1.116, 6.11, 20.536], [0.045, 2.398, 20.516]]}}], "notes_on_the_results": {"notes": ["in cell 2 one or more of the contact's atoms have at least four O neighbours, as in their oxide, which the mixed layer's thickness can miss; the barrier is that of this reacted interface", "at electron barriers under 0.37 eV the Fermi level is inside r²SCAN's own conduction band, whose electrons may hold the barrier up", "in 1 of its 2 cells the two crystals have mixed, so the interface isn't abrupt: the barrier there is that of the mixed layer found, and not of the contact's own crystal and face, and the interface energy includes the heat of that reaction, as far as this thin cell and short search let it go", "the search could add or remove atoms at the chemical potentials given, as if from a reservoir, and the interface energy includes what that gained; had the two crystals been their only source, with pure elements left over, the same cells would give 2.15 J/m², or less if those elements reacted in turn"]}, "run_times": ["structure search with the learned potential PET-MAD, 2 runs (73 to 128 atoms): 504 to 982 s each on 16 vCPUs (AMD EPYC).", "r²SCAN relaxation in our DFT code, 2 runs (73 to 128 atoms): 119 to 303 s each on 16 vCPUs (AMD EPYC).", "r²SCAN single point in our DFT code (73 atoms): 133 s on 16 vCPUs (AMD EPYC).", "r²SCAN single point in our DFT code (128 atoms): 175 s on 16 vCPUs (AMD EPYC)."]}